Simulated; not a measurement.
{"formula": "Y3IrPdAl2Sn2", "space_group": "Amm2", "property": "Bader charges", "method": {"name": "r²SCAN, with Bader's analysis of the density", "program": "our DFT code", "known_error": "In our tests on over 100 crystals, our DFT code's and VASP's mean charges of an element differed by 0.01 e in the median, and by about 0.3 e at most, in perchlorates, where our DFT code's match a calculation with all the electrons."}, "notes": ["A Bader charge is not an oxidation state: in a salt it's usually smaller, and in an alloy it also counts how the atoms share the space.", "Our own script averages the atoms' charges, and gives any maximum of the density on a bond between two like atoms of a non-metal or metalloid to those atoms.", "Electrons between the atoms, as in an electride, count as an atom's unless the density has a maximum there.", "The values leave out spin–orbit coupling."], "structure": {"cell": {"a": 4.401, "b": 12.244, "c": 7.261}, "sites": [["Y", "2a", 0, 0, 0], ["Y", "4d", 0, 0.1895, 0.3948], ["Ir", "2a", 0, 0, 0.6328], ["Pd", "2b", 0.5, 0, 0.3551], ["Al", "4e", 0.5, 0.1079, 0.6889], ["Sn", "4e", 0.5, 0.1679, 0.0929]], "relaxed_in": "r²SCAN", "starting_structure": "a calculated one from the Open Quantum Materials Database"}, "values": {"mean_charges_e": {"Y": 1.64, "Ir": -3.2, "Pd": -1.05, "Al": 1.35, "Sn": -1.69}, "mean_basin_volumes_Å3": {"Y": 16.2, "Ir": 33.7, "Pd": 23.6, "Al": 11.0, "Sn": 33.9}}, "ground_state": {"method": "r²SCAN", "program": "our DFT code", "energy_above_hull_meV_per_atom": 71, "magnetic_order": "none"}, "repeats": [{"of": "Bader's analysis", "report": ["The program critic2 divided VASP's r²SCAN density of our DFT code's structure among the atoms by Bader's method.", "Bader charges, in e, as each element's mean: Y +1.63, Ir −3.16, Pd −1.05, Al +1.33 and Sn −1.68."]}], "run_times": {"this_property": ["Our DFT code, r²SCAN single point with Bader charges (9 atoms, 448 k-points): 65 s on 4 vCPUs (AMD EPYC)."]}}